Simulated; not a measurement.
{"formula": "Mg2Si", "space_group": "Fm-3m", "property": "an insulator's onset of absorption, refractive index and limiting solar efficiency", "method": {"name": "an absorption spectrum, starting from the crystal as relaxed in r²SCAN", "program": "dft", "settings": {"gap": "G0W0", "wavelength": 589, "thickness": 500}, "run_in": "r²SCAN", "by_quantity": ["optical gap: r²SCAN with independent particles and G₀W₀'s gap, where absorption reaches 1 per μm; by direct transitions alone, 1.90 eV above the indirect gap", "band gap: G₀W₀ from r²SCAN", "birefringence: r²SCAN with independent particles and G₀W₀'s gap, at 589 nm; in size", "birefringence: r²SCAN with independent particles and G₀W₀'s gap, at long wavelengths; in size", "electronic permittivity: r²SCAN with independent particles and G₀W₀'s gap", "refractive index: r²SCAN with independent particles and G₀W₀'s gap, at 589 nm", "refractive index: r²SCAN with independent particles and G₀W₀'s gap, at long wavelengths"], "in_general": "Direct transitions are summed as independent particles, usually on r²SCAN's bands, and all are moved by one shift, to the chosen method's least direct gap. Excitons, local fields, phonons and spin–orbit coupling are left out. Abbe numbers are typically a quarter too high, and absorption near the edge is often only half the measured. The DFT code gives the shifted dielectric function and the gap's transitions, from few k-points, since it interpolates by k·p theory. Our own scripts work out the absorption, indices, Kane energy and a film's limiting efficiency under NREL's ASTM G173 spectrum.", "caveats": ["A shift to G₀W₀'s gap, with no excitons to draw the absorption back down, tends to make the index and its dispersion too low, most where the gap is wide."]}, "notes": ["A shift to G₀W₀'s gap, with no excitons to draw the absorption back down, tends to make the index and its dispersion too low, most where the gap is wide. Our tests of the index and the Abbe number were with HSE06's gap."], "values": {"photon_energy_at_which_absorption_reaches_1_per_μm_in_eV": "2.68 (by direct transitions alone, 1.90 eV above the indirect gap)", "height_of_the_onset_of_absorption_above_the_band_gap_in_eV": 1.9, "Kane_energy_of_the_transition_across_the_least_direct_gap_in_eV": 6.96, "spread_of_the_onset_of_absorption_between_polarisations_in_eV": 0, "absorption_coefficient_at_589_nm_in_per_μm": 0, "limiting_solar_efficiency_of_a_film_500_nm_thick_in_%": 1.7, "refractive_index_at_589_nm": 4.48, "refractive_index_at_589_nm_if_that_lies_below_the_direct_gap": 4.48, "long-wave_refractive_index_by_independent_particles": 3.56, "electronic_permittivity_by_independent_particles": 12.69, "birefringence_at_589_nm": 0, "birefringence_at_589_nm_if_that_lies_below_the_direct_gap": 0, "long-wave_birefringence_by_independent_particles": 0, "Abbe_number": null, "band_gap_by_G₀W₀_to_which_the_spectrum_is_moved_in_eV": 0.77}, "structure": {"cell": {"a": 6.338}, "sites": [["Mg", "8c", 0.25, 0.25, 0.25], ["Si", "4a", 0, 0, 0]], "relaxed_in": "r²SCAN", "starting_structure": "a measured one from the Crystallography Open Database"}, "notes_on_the_results": {"notes": ["Optical spectrum by independent particles, in the DFT code with r²SCAN, without excitons, local fields, phonons or spin–orbit coupling. Every transition is moved up by 0.19 eV, which makes the least direct gap the same as in G₀W₀ from r²SCAN, 2.68 eV. The band gap in G₀W₀ from r²SCAN is 0.77 eV, and without phonons nothing is absorbed between the two.", "The transition across r²SCAN's least direct gap, at X, is allowed: its Kane energy 2|p|²/m is 6.96 eV, as a mean over polarisations. That is summed over the 2 transitions within about 0.03 eV of the lowest.", "Averaged over polarisations, absorption reaches 1 per μm (10⁴ cm⁻¹) at 2.68 eV, which is 1.90 eV above the band gap of 0.77 eV, and 10 per μm at 2.70 eV. At 589 nm (2.10 eV) there is none.", "Up to 10 eV, the mean ε₂ has a peak of 61 at 3.2 eV.", "With the ions held, the mean permittivity is 12.69 in the static limit, for a long-wave index of 3.56. At 589 nm the refractive index is 4.48. The index rises by 1.3304 from 656 to 486 nm, for an Abbe number of 2.6, which doesn't count, since the crystal absorbs at or near those wavelengths.", "Sunlight (AM1.5G) offers 56.1 mA/cm² above the band gap of 0.77 eV, of which a film 500 nm thick on a mirror, with no reflection at its front, absorbs 4.2 by direct transitions. With only the radiative loss of a perfect absorber with that gap, the film's efficiency would be 1.7%."]}, "run_times": {"this_calculation": ["G₀W₀@r²SCAN quasiparticle energies with their ground state, 6 runs (3 atoms): from 2 s (2×2×2 k-mesh, 157 bands, 100 eV screening cutoff) to 4.8 min (2×2×2 k-mesh, 2,136 bands, 600 eV screening cutoff) on 4 vCPUs (Intel Xeon), summing to 8.2 min.", "r²SCAN single point with band energies (3 atoms, 7×7×7 k-mesh, bands at 24 k-points): 1 s on 4 vCPUs (Intel Xeon).", "r²SCAN single point with independent-particle optics, 2 runs (3 atoms, 8×8×8 k-mesh): 2 s (1 k-point for the optics, 6 empty bands) and 4 s (13 empty bands) on 4 vCPUs (Intel Xeon).", "Together these used 33 vCPU-minutes."]}}